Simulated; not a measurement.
{"formula": "CaFeIrP2", "space_group": "I-4m2", "property": "altermagnetism and spin splitting", "method": {"name": "r²SCAN", "program": "dft", "known_error": "Its classing of a given order agreed with a second analysis for all 137 antiferromagnets in our tests, so it is as sure as the calculated order and structure."}, "notes": ["The values leave out spin–orbit coupling.", "The remaining notes are on the crystal's structure and ground state.", "r²SCAN puts the magnetic metals Cr, Fe and Co too low in energy beside many of their compounds, so one that has been made can seem unstable, most of all where that element is among its competing phases.", "r²SCAN can give a metal moments that are too large, or that the real one lacks, and can choose the wrong order."], "values": {"is_altermagnet": false, "largest_spin_moment_within_a_sphere_μB": 2.12}, "structure": {"cell": {"a": 4.014, "c": 9.74}, "sites": [["Ca", "2a", 0, 0, 0], ["Fe", "2c", 0, 0.5, 0.25], ["Ir", "2d", 0, 0.5, 0.75], ["P", "4e", 0, 0, 0.3695]], "relaxed_in": "r²SCAN", "starting_structure": "a calculated one from the Alexandria database"}, "ground_state": {"method": "r²SCAN", "program": "dft", "energy_above_hull_meV_per_atom": 81, "magnetic_order": "antiferromagnetic"}, "notes_on_the_results": {"notes": ["In the calculated order, spins are opposed in all of the Fe–Fe pairs at 4.01 Å and in half at 5.64 Å. The real crystal's pattern can be another.", "It isn't an altermagnet, since a translation takes one spin's atoms to the other's, which makes the two spins' bands the same at every k-point. None of the orders that were searched is one."]}}